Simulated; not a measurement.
{"property": "binding energies and charge levels of a defect pair", "host": "zinc-blende BAs", "formula": "BAs", "space_group": "F-43m", "defect": "Be on a site of B next to an interstitial H", "symbol": "Be_B–H_i", "method": "The defects' values and the gaps are calculated by DFT, and not measured. The main ones are the hybrid HSE06's, with r²SCAN's beside them where those were obtained. The program is the DFT code, a plane-wave PAW code, at 420 eV, with one mean-value k-point in each supercell. In every functional the cell is held at r²SCAN's lattice, and the host's sites and the distances between them are r²SCAN's. At each charge r²SCAN relaxed many starts in the small cell (sites, bonds made or broken, spins and random moves), and the best of those in the main cell. HSE06 then relaxed the best few at the charges that might be stable, with further starts where a carrier might settle on one atom. In the main cell the lowest states' energies add r²SCAN's change from that k-point to a 2×2×2 mesh. Charged cells have Kumagai and Oba's correction (Phys. Rev. B 89, 195205), by our own code, with the static permittivity. Band edges are the perfect crystal's in the same functional, a hybrid's from a coarse mesh plus r²SCAN's change to a fine one, and they aren't shifted to the measured gap. As a check of the size, r²SCAN's lowest structures were relaxed again in the large cell. There is no spin–orbit coupling, dispersion term or vibrational energy. Each run's spin is collinear and fixed. Open shells with no net spin were tried only on dangling bonds in a covalent crystal, or where some moments had turned over by themselves. Holes on separate anions were mostly tried only with parallel spins, so their net spin is undecided.", "known_error": "Against 60 measured levels of pairs, most of them in Si and none a deep one in an oxide, this method's HSE06 missed by 0.09 eV on average and by at most 0.42, so close levels or spins may be in the wrong order, and 14 of the 60 came out metastable or at or beyond a band's edge. Against 18 measured binding energies HSE06 missed by 0.21 eV on average and by at most 0.74, nearly always binding too strongly. Other functionals' values weren't checked against measurements. Levels in wide-gap oxides and nitrides are probably less sure, since they move with the share of exact exchange. The large cell moved about 95% of r²SCAN's levels and bindings by 0.09 eV or less, though it tends to move a layered host's further. Searching 61 defects again, with three times the random moves, found a lower state in HSE06 for 5 of them, by 0.2 to 0.5 eV, and at 7 of 183 stable charges.", "definitions": "The two parts are nearest neighbours of their kinds of site, and an interstitial lies beside its partner or on an atom beside it. A binding energy is the separate parts' energy less the pair's, so it's positive where they attract. At a fixed charge the parts share it in the cheapest way that their counted states allow, which may leave a hole (h⁺) or an electron (e⁻) to the crystal. At a given Fermi level each has its own stable charge, and electrons come and go at that level. A neutral defect is the lowest of its neutral state and its charged ones with their carriers given to the crystal, at the band's edge or self-trapped. Each charge has the lowest sites, shape and spin that were found for it, so a level may join states on unlike sites. Levels are thermodynamic. Stable charges, structures and unlabelled values are HSE06's. A level at or just beyond an edge is of a localised state, and may lie inside the real gap, above all where HSE06's is too narrow. Another functional's values are for the same charges, from its own valence band, and may lie outside its own gap. They're left out where no such state was obtained in it, or its lowest isn't counted. A state isn't counted if a carrier has over 30% of its weight spread on the far half of the atoms, so shallow, hydrogen-like levels are missing, and such a donor or acceptor shows as charged across the gap. Nor is one in which the host breaks down at an extreme charge, by joining its anions with more holes than the parts bring or by further atoms leaving their sites, though most that have a milder charge's shape do count, as do most pairs with v_O at +2. Such states weren't searched in full. A state's energy is its cell's less the perfect cell's, with its electrons exchanged at the valence band's top and no reservoir for its atoms. Its nearest atoms are in Å from its middle. An atom's moment is the spin in its share of the cell, which can be a neighbour's dangling bond's. A small v is a vacancy.", "notes_with_values_in_HSE06_unless_they_name_another_method": [], "band_gap_eV": {"HSE06": 1.83, "r2SCAN": 1.38}, "binding_energies": {"at_fixed_charge": [{"reaction": "Be_B(-1) + H_i(+1) → Be_B–H_i(0)", "binding_eV": {"HSE06": 1.02, "r2SCAN": 0.97, "r2SCAN_in_the_large_cell": 0.97}}, {"reaction": "Be_B(-1) + H_i(-1) → Be_B–H_i(-2)", "binding_eV": {"HSE06": -0.36, "r2SCAN": -0.36, "r2SCAN_in_the_large_cell": -0.37}}], "by_fermi_level_in_HSE06": [{"fermi_level": "the valence band's top", "reaction": "Be_B(-1) + H_i(+1) → Be_B–H_i(0)", "binding_eV": {"HSE06": 1.02}}, {"fermi_level": "mid-gap", "reaction": "Be_B(-1) + H_i(0) → Be_B–H_i(0) + e⁻", "binding_eV": {"HSE06": 0.74}}, {"fermi_level": "the conduction band's bottom", "reaction": "Be_B(-1) + H_i(-1) → Be_B–H_i(-2)", "binding_eV": {"HSE06": -0.36}}], "between_neutral_defects_in_HSE06": {"binding_eV": {"HSE06": 1.66}, "with_their_carriers_in_the_crystal": ["Be_B(-1)"]}}, "stable_charges_in_HSE06": [0, -2], "charge_transition_levels": [{"transition": "(0/-2)", "above_valence_band_eV": {"HSE06": 1.5, "r2SCAN": 1.21, "r2SCAN_in_the_large_cell": 1.22}, "below_conduction_band_in_HSE06_eV": 0.33}], "levels_of_metastable_charges_between": [{"transition": "(0/-1)", "above_valence_band_eV": {"HSE06": 1.61, "r2SCAN": 1.26}, "below_conduction_band_in_HSE06_eV": 0.21}, {"transition": "(-1/-2)", "above_valence_band_eV": {"HSE06": 1.38, "r2SCAN": 1.16}, "below_conduction_band_in_HSE06_eV": 0.45}], "parts_alone": {"Be_B": {"stable_charges_in_HSE06": [-1], "charge_transition_levels": []}, "H_i": {"stable_charges_in_HSE06": [1, 0, -1], "charge_transition_levels": [{"transition": "(+1/0)", "above_valence_band_eV": {"HSE06": 0.63, "r2SCAN": 0.33, "r2SCAN_in_the_large_cell": 0.32}, "below_conduction_band_in_HSE06_eV": 1.19}, {"transition": "(0/-1)", "above_valence_band_eV": {"HSE06": 0.97, "r2SCAN": 0.76, "r2SCAN_in_the_large_cell": 0.77}, "below_conduction_band_in_HSE06_eV": 0.85}]}}, "states": [{"method": "HSE06, with r²SCAN's change to the finer mesh in its energy", "charge": 0, "stable_for_fermi_levels_eV": [0.0, 1.5], "net_spin_μB": 0, "structure": "One H lies between the sites, with 1 Be at 1.39 Å and 1 As at 1.62 Å. One Be lies on a 4-fold site of B, with 1 H at 1.39 Å and 4 As at 2.11 to 2.44 Å. Those two atoms are 1.39 Å apart.", "energy_eV": {"HSE06": 48.772}, "of_which_Kumagai_Oba_correction_eV": 0, "nearest_atoms": ["H -0.67 0.12 -0.12", "Be 0.67 -0.12 0.12", "As -0.80 1.26 -1.26", "As -0.70 -1.33 1.33", "As 1.79 -1.31 -1.21", "As 1.79 1.21 1.31", "B -1.90 2.39 0.05", "B -1.90 -0.05 -2.39", "B -1.86 -0.06 2.47", "B -1.86 -2.47 0.06"], "next_state_found": {"method": "HSE06", "higher_by_eV": {"HSE06": 0.35}, "net_spin_μB": 0, "structure": "One Be lies on a 4-fold site of B, with 4 As at 2.10 to 2.16 Å. One H lies between the sites, with 1 B at 1.26 Å. Those two atoms are 3.25 Å apart."}}, {"method": "HSE06, with r²SCAN's change to the finer mesh in its energy", "charge": -1, "stable_for_fermi_levels_eV": null, "net_spin_μB": 1, "structure": "One Be lies on a 4-fold site of B, with 4 As at 2.09 to 2.13 Å. One H lies between the sites, with 1 B at 1.20 Å. Those two atoms are 2.82 Å apart. Of the host's other atoms, these have drawn apart: B–As from 2.07 to 2.96 Å. Its largest moments, in μB, are 0.38 on As, 0.12 on B and 0.11 on H.", "energy_eV": {"HSE06": 50.386}, "of_which_Kumagai_Oba_correction_eV": 0.138}, {"method": "HSE06, with r²SCAN's change to the finer mesh in its energy", "charge": -2, "stable_for_fermi_levels_eV": [1.5, 1.83], "net_spin_μB": 0, "structure": "One H lies between the sites, with 1 B at 1.20 Å. One Be lies on a 4-fold site of B, with 1 H at 2.12 Å and 4 As at 2.12 to 2.16 Å. Those two atoms are 2.12 Å apart. Of the host's other atoms, these have drawn apart: As–B from 2.07 to 2.80 Å.", "energy_eV": {"HSE06": 51.766}, "of_which_Kumagai_Oba_correction_eV": 0.545, "nearest_atoms": ["H -0.64 0.54 0.64", "Be 0.64 -0.54 -0.64", "B -1.34 -0.14 1.34", "As 1.87 -1.77 -1.87", "As -0.56 -1.84 0.56", "As -0.63 0.70 -1.86", "As 1.86 0.70 0.63", "B -1.82 1.92 -0.68", "B 0.68 1.92 1.82", "As -0.52 0.71 2.99", "As -2.99 0.71 0.52", "As -0.58 3.05 0.58"], "next_state_found": {"method": "HSE06", "higher_by_eV": {"HSE06": 0.52}, "net_spin_μB": 0, "structure": "One H lies between the sites, with 4 As at 1.96 to 2.12 Å. One Be lies on a 4-fold site of B, with 4 As at 2.13 to 2.14 Å and 1 H at 2.42 Å. Those two atoms are 2.42 Å apart."}}], "search": {"charges_tried": [-4, -3, -2, -1, 0, 1, 2], "r2SCAN_relaxations_in_the_small_cell": 362, "r2SCAN_relaxations_in_the_main_cell": 26, "HSE06_relaxations": 13}, "host_crystal": {"lattice": "relaxed in r²SCAN", "primitive_cell_Å": ["2.3919 -2.3919 0.0000", "-2.3919 0.0000 -2.3919", "2.3919 2.3919 0.0000"], "atoms_Å": ["B 0.0000 0.0000 0.0000", "As 1.1960 -1.1960 -1.1960"], "static_permittivity_in_r2SCAN_xx_yy_zz": [9.4, 9.4, 9.4], "supercells": {"small": {"atoms": 64, "nearest_image_Å": 9.6}, "main": {"atoms": 216, "nearest_image_Å": 14.4, "matrix": [[-3, 0, 3], [-3, 0, -3], [-3, -6, -3]], "k_point": [0.23, -0.23, -0.25]}, "large": {"atoms": 512, "nearest_image_Å": 19.1}}}, "run_times": ["search of many r²SCAN relaxations, four at a time, in the small cell, 11 runs (64 to 65 atoms): 360 to 1,111 s each on 16 vCPUs (AMD EPYC, Intel Xeon).", "r²SCAN relaxation, in the main cell, 27 runs: 4 to 10 s each on one H100.", "HSE06 band edges, in the primitive cell (2 atoms): 8 s on 32 vCPUs (AMD EPYC).", "r²SCAN band edges, in the primitive cell, 2 runs (2 atoms): 6 to 22 s each on 32 vCPUs (AMD EPYC).", "HSE06 relaxation, in the main cell, 14 runs: 8 to 23 s each on one H100.", "r²SCAN single point, in the main cell on 2×2×2 k-points, 12 runs: 6 to 10 s each on one H100.", "r²SCAN single point, in the main cell, 5 runs: 4 to 5 s each on one H100.", "r²SCAN relaxation, in the large cell, 3 runs: 9 to 14 s each on one H100."]}